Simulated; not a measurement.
{"formula": "CdC2O2N2H6I2", "space_group": "P-1", "property": "lattice thermal conductivity", "of": {"temperature_K": 300}, "method": {"name": "the phonons' Boltzmann equation by relaxation times, with three-phonon and isotope scattering, and wave-like tunnelling between branches, on forces from r²SCAN+rVV10", "program": "The DFT code and phono3py 4.13, with our own scripts for the force constants", "known_error": "In our tests near 300 K, some in PBEsol, crystals that were too anharmonic for this method or had imaginary modes came out at 0.3 to 4 times the measured value."}, "notes": ["The crystal is taken as perfectly ordered, and any mixing of its elements on one kind of site, as in a solid solution, would usually lower the conductivity, and greatly if their masses differ widely.", "Hydrogen's zero-point motion is large, and its effect on the force constants is left out.", "Wavevectors q are in the reciprocal axes of the conventional cell.", "The values leave out spin–orbit coupling.", "The remaining notes are on the crystal's structure and ground state.", "The gap in r²SCAN+rVV10 is typically 20 to 30% too narrow, by our tests."], "caution": "Some of these results are doubtful; see the notes after them.", "values": {"conductivity_W_per_m_K": null}, "structure": {"cell": {"a": 4.169, "b": 7.424, "c": 8.236, "alpha": 115.99, "beta": 95.72, "gamma": 95.55}, "sites": [["Cd", "1a", 0, 0, 0], ["C", "2i", 0.1669, 0.8, 0.2707], ["O", "2i", 0.0273, 0.9349, 0.2556], ["N", "2i", 0.2216, 0.7854, 0.4244], ["H", "2i", 0.1427, 0.8819, 0.5408], ["H", "2i", 0.2556, 0.6856, 0.1536], ["H", "2i", 0.3272, 0.6688, 0.4252], ["I", "2i", 0.4227, 0.6902, 0.816]], "relaxed_in": "r²SCAN+rVV10", "starting_structure": "a calculated one from the Materials Project"}, "ground_state": {"method": "r²SCAN+rVV10", "program": "dft", "energy_above_hull_meV_per_atom": 87, "magnetic_order": "none"}, "notes_on_the_results": {"notes": ["The conductivity isn't settled, since the fitted force constants give imaginary phonons, among them one of 7i cm⁻¹ at q = (0, 1/2, 0) (in the Brillouin zone of P-1), with 58% of its kinetic energy on I and 30% on Cd, which may be the fit's error or a real instability.", "With the imaginary modes simply left out, phono3py gives 0.98 W/(m K) at 300 K, as a mean over directions, with principal values from 0.47 to 1.5. That is by relaxation times and tunnelling, and without four-phonon scattering. It may be far off, and counts as no value. In our test in DFT, five real crystals with modes of up to 110i cm⁻¹ came out at 0.3 to 1.9 times their measured conductivities.", "Its harmonic spectrum, by frozen waves, leaves it unsettled whether any mode is imaginary. The lowest came out at 4i cm⁻¹ at q = (0, 1/3, −2/3)."]}, "run_times": {"this_property": ["Drawing of randomly displaced supercells: 2 s on 4 vCPUs (AMD EPYC).", "r²SCAN+rVV10 single point, 140 runs: from 5 s (60 atoms, 4 k-points) to 18 s (75 atoms, 9 k-points) on 16 vCPUs, summing to 20 min.", "r²SCAN+rVV10 single point, 6 runs (45 atoms, 4 k-points): 10 to 14 s each on 4 vCPUs (AMD EPYC), summing to 73 s.", "r²SCAN DFPT permittivity and Born charges with their ground state (15 atoms, 48 k-points, 108-point k-mesh for the density and further k-points of its own for the field's response): 70 s on 4 vCPUs (Intel Xeon 6975P-C).", "phono3py, harmonic phonons, after a fit of force constants to given forces (15 atoms, 539 q-points): 5.6 min on 16 vCPUs (AMD EPYC).", "phono3py, phonon Boltzmann transport by relaxation times with three-phonon scattering, after a fit of force constants to given forces (15 atoms, 539 q-points): 9.6 min on 16 vCPUs (AMD EPYC).", "Together these used 9.6 vCPU-hours."]}}